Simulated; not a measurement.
{"formula": "Pt5IrSe12", "space_group": "C2/m", "property": "plasma frequency and Fermi velocity", "method": {"name": "r²SCAN+rVV10", "program": "The DFT code and BoltzTraP2 26.3.1", "known_error": "In our tests on 28 metals, its plasma frequencies missed the measured ones by 13% in the median and were mostly too high, most of all in the magnets Fe and FeSn, at 1.7 and 2.6 times the measured."}, "notes": ["BoltzTraP2 interpolated the bands from 160 irreducible k-points. The sums over the Fermi surface are at 300 K, without spin–orbit coupling. The plasma frequency is Drude's, unscreened. All electrons are taken to have one mean free path λ, which isn't calculated. Correlations that make electrons heavier are left out."], "values": {"plasma_frequency_eV": 1.83, "rms_fermi_velocity_1e5_m_per_s": 3.49, "resistivity_times_mean_free_path_1e-16_ohm_m2": 53.7, "lowest_plasma_frequency_eV": 1.29, "highest_plasma_frequency_eV": 2.06, "resistivity_times_mean_free_path_along_best_axis_1e-16_ohm_m2": 42.5, "resistivity_times_mean_free_path_along_worst_axis_1e-16_ohm_m2": 111}, "structure": {"cell": {"a": 6.439, "b": 11.151, "c": 10.886, "beta": 101.37}, "sites": [["Pt", "2a", 0, 0, 0], ["Pt", "4g", 0, 0.3333, 0], ["Pt", "4h", 0, 0.1667, 0.5], ["Ir", "2d", 0, 0.5, 0.5], ["Se", "4i", 0.2093, 0, 0.6209], ["Se", "4i", 0.3739, 0, 0.1219], ["Se", "8j", 0.126, 0.1667, 0.8779], ["Se", "8j", 0.2058, 0.3345, 0.6209]], "relaxed_in": "r²SCAN+rVV10", "starting_structure": "a calculated one from the Alexandria database"}, "ground_state": {"method": "r²SCAN+rVV10", "program": "dft", "energy_above_hull_meV_per_atom": 14, "magnetic_order": "none"}, "notes_on_the_results": {"notes": ["The plasma frequency is 2.06 eV along a, 2.04 along b and 1.29 normal to the ab plane, with a root mean square of 1.83. On their own k-mesh, these sums have 0.22 states per eV and atom at the Fermi level.", "The resistivity times λ is 42.5 × 10⁻¹⁶ Ω m² along a, 42.9 along b and 111 normal to the ab plane, with a harmonic mean of 53.7."]}, "run_times": {"this_property": ["r²SCAN+rVV10 single point with band energies, 3 runs (18 atoms, 135 k-points): from 24 s (bands at 60 k-points) to 59 s (bands at 320 k-points) on 16 vCPUs (AMD EPYC), summing to 1.9 min.", "BoltzTraP2, band interpolation and Boltzmann transport, 2 runs (18 atoms, 3 bands): 2 s (60 irreducible k-points) and 2 s (160 irreducible k-points) on 4 vCPUs (Intel Xeon).", "Together these used 31 vCPU-minutes."]}}